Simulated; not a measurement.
{"formula": "Na5AuCl4", "space_group": "I4/mmm", "property": "refractive index and optical absorption", "method": {"name": "r²SCAN with spin–orbit coupling, by independent particles, with the shift that would give HSE06's gap without the coupling, and without excitons, local fields or phonons", "program": "dft", "known_error": "In our tests it missed 15 measured gaps of compounds of Tl, Pb or Bi by 0.4 eV on average, mostly too low, and eight refractive indices were 4% too high."}, "notes": ["Each transition is smeared by 0.1 eV, which limits how well an onset is placed.", "The onsets share the error of HSE06's gap. In our tests on 150 semiconductors to which it gave 1 to 4 eV, HSE06 missed the measured gap by 0.3 eV on average, and was up to about 1 eV too narrow in ionic ones.", "The remaining notes are on the crystal's structure and ground state.", "In our tests on compounds of Rh, Ir, Pd, Pt or Au with oxygen or a halogen, the gap in r²SCAN+rVV10 was typically 30 to 50% narrower than HSE06's, which may itself be too wide."], "caution": "Some of these results are doubtful; see the notes after them.", "structure": {"cell": {"a": 3.988, "c": 28.305}, "sites": [["Na", "2a", 0, 0, 0], ["Na", "4e", 0, 0, 0.2005], ["Na", "4e", 0, 0, 0.3956], ["Au", "2b", 0, 0, 0.5], ["Cl", "4e", 0, 0, 0.102], ["Cl", "4e", 0, 0, 0.2986]], "relaxed_in": "r²SCAN+rVV10", "starting_structure": "a guess, made by putting other elements into a known structure and scaling its cell"}, "values": {"refractive_index_at_long_wavelengths": 1.86, "electronic_permittivity": 3.47, "refractive_index_at_589_nm": 1.98, "refractive_index_at_589_nm_by_polarisation": {"across c": 2.04, "along c": 1.86}, "birefringence_at_long_wavelengths": 0.1, "birefringence_at_589_nm": 0.188, "abbe_number": null, "onset_of_direct_absorption_at_1_per_μm_eV": 3.05, "onset_above_band_gap_eV": 0.84, "onset_of_direct_absorption_at_10_per_μm_eV": 3.13, "direct_absorption_at_589_nm_per_μm": 0, "efficiency_of_an_ideal_solar_cell_0.5_μm_thick_by_direct_absorption_percent": 2.7}, "ground_state": {"method": "r²SCAN+rVV10", "program": "dft", "energy_above_hull_meV_per_atom": 74, "magnetic_order": "none"}, "notes_on_the_results": {"notes": ["Every transition is moved up by 0.19 eV, which without the coupling would make the least direct gap 3.32 eV, as in HSE06. The coupling narrows r²SCAN's least direct gap by 0.27 eV, to 2.86 eV, which the shift makes 3.05 eV. It narrows r²SCAN's band gap by 0.10 eV, and the same change turns the 2.31 eV in HSE06 into 2.21 eV.", "Some polarisation reaches 1 per μm at 3.05 eV, and at 3.47 eV all of them do, a spread of 0.43 eV. By axis, it is first reached at 3.05 eV across c and 3.47 eV along c.", "Up to 10 eV, the mean ε₂, smoothed by 0.1 eV, has peaks of 3.9 at 3.4 eV and 3.4 at 5.3 eV.", "The mean index rises by 0.1322 from 656 to 486 nm, for an Abbe number of 7.4, which doesn't count, since with phonons the crystal would absorb some of that light across its indirect gap.", "Sunlight (AM1.5G) offers 10.5 mA/cm² above the band gap of 2.21 eV, of which a film 500 nm thick on a mirror, with no reflection at its front, absorbs 1.6 by direct transitions. With only the radiative loss of a perfect absorber with that gap, a film's efficiency would be 2.7%. With so indirect a gap a real film also absorbs with a phonon's help, as silicon does, and could be far more efficient.", "Without the coupling, by the same functional and shift, absorption would reach 1 per μm at 3.32 eV, which is 1.01 eV above its band gap of 2.31 eV; the spread between polarisations would be 1.16 eV; the index at 589 nm would be 1.96; a film's efficiency would be 1.4%."]}, "run_times": {"this_property": ["r²SCAN single point, 2 runs (10 atoms): 5 s (49 k-points) and 9 s (200 k-points) on 4 vCPUs (Intel Xeon).", "r²SCAN single point with band energies, 2 runs (10 atoms, 49 k-points): 8 s (bands at 20 k-points) and 9 s (bands at 44 k-points) on 4 vCPUs (Intel Xeon).", "HSE06 single point with band energies (10 atoms, 49 k-points, bands at 4 k-points): 15 s on 16 vCPUs (Intel Xeon).", "r²SCAN+SOC single point with band energies (10 atoms, 49 k-points, with a search for the band edges over many further k-points): 13 s on 16 vCPUs (Intel Xeon).", "r²SCAN+SOC single point with independent-particle optics (10 atoms, 81 k-points, 10,125-point k-mesh for the optics, 178 bands): 13 min on 16 vCPUs (Intel Xeon).", "r²SCAN single point with independent-particle optics (10 atoms, 81 k-points, 10,125-point k-mesh for the optics, 89 bands): 95 s on 16 vCPUs (Intel Xeon).", "r²SCAN single point with independent-particle optics (10 atoms, 81 k-points, 89 bands, k·p interpolation between the k-points): 30 s on 4 vCPUs (Intel Xeon).", "Together these used 4.1 vCPU-hours."]}}